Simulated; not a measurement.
{"molecule": "RhMe2", "what": "The cross section and rate for the ionisation of dimethylrhodium by electrons, with its polarisability, in the gas", "formula": "C2H6Rh", "ligands": {"Me": "methyl"}, "about": "Each species is calculated as one molecule in vacuum, in its lowest form found. Molecules are chosen to fill series, and some have never been made.", "series": ["The ions of MMe2, in the gas", "The ions of RhMeX, in the gas", "The ions of RhX2, in the gas", "The ions of RhMeₙ, in the gas", "The ions of RhMe₂₋ₙFₙ, in the gas", "The ions of RhMe₂₋ₙClₙ, in the gas"], "method": {"structure": "The lowest form found of the neutral, a doublet, from starts that the learned potential OrbMol-v2 proposed. It was relaxed in ωB97X-D3(BJ), in PySCF.", "cross_section": "The binary-encounter-Bethe (BEB) model of Kim and Rudd (Phys. Rev. A 50, 3954), a formula with no fitted constant, on the binding and kinetic energies of Hartree–Fock orbitals from PySCF 2.15.1. Those are in def2-TZVP. The level with the largest share (98%) of the orbital that ωB97X-D3(BJ)'s ion lacks is moved to ωB97M-V's vertical ionisation energy, as is any that lies above that, and the others keep Hartree–Fock's energies, which are often too deep. The rates depend strongly on those levels, so they're rougher than the peak. It's the total over all the ions that a collision gives, but leaves out excitation followed by autoionisation. Orbitals of like energies are listed together. Atoms beyond Ne have that basis uncontracted, and SBKJC core potentials, after Huo and Kim (Chem. Phys. Lett. 319, 576). Ionisation from those cores is left out.", "on_G₀W₀'s_levels": "The same sum, on ωB97X-D3(BJ)'s orbitals in that basis, with their binding energies from PySCF's G₀W₀ (density-fitted, by analytic continuation), and with no level moved. Each estimates a band of the photoelectron spectrum, without spin–orbit coupling, though beyond about 20 eV a real band often breaks up into satellites. Levels that DFT puts deeper than 40 eV only keep DFT's energies, and are marked so. A level's make-up is Löwdin's, in the free atoms' orbitals. Each spin has levels of its own, which only roughly stand for the ion's multiplets.", "dipole_and_polarisability": "ωB97M-V without its VV10 term, in PySCF, with all electrons in x2c-TZVPPall and diffuse functions. The polarisability is the electronic part alone, from the dipole in small static fields."}, "checks_against_measurements": ["On 1 measured peak cross section of a transition metal's compound, BEB on Hartree–Fock's levels is off by 0.30 Å² (2.0%), but that is too few to judge. BEB on G₀W₀'s levels is off by 9.7%.", "The rates, and the cross sections away from the peak, aren't checked.", "On 23 measured first photoelectron bands of transition metals' compounds (mostly closed shells), G₀W₀ is off by a mean of 0.25 eV (2.6%) and at most 0.7 eV, which passes the limit of 5% that was set beforehand. Their deeper levels aren't checked.", "On 16 measured polarisabilities (of hydrides, halides, three metallocenes and OsO4), ωB97M-V is off by a mean of 0.31 Å³ (3.6%), which passes the limit of 6% that was set beforehand, as do its trends. It had no case like this one, so this counts as unchecked."], "vertical_ionisation_energy_eV": {"ωB97M-V": 8.08, "PBE0-D3(BJ)": 7.98, "r²SCAN-D4": 7.93, "B2GP-PLYP-D3(BJ)": 8.07, "CCSD(T)": 8.07}, "Hartree–Fock_orbitals_[binding_eV,kinetic_eV,electrons]": [[8.6, 28.9, 1], [10.1, 65.7, 1], [10.5, 72.6, 1, "moved to the ionisation energy"], [10.6, 71.5, 1], [10.9, 36.2, 1], [11.1, 69.7, 3], [11.2, 42.8, 1], [11.7, 52.5, 1], [12.7, 67.8, 1], [14.1, 26.0, 2], [14.6, 30.4, 3], [14.8, 27.7, 1], [15.2, 30.7, 2], [24.2, 33.9, 3], [24.6, 33.4, 1], [62.3, 65.0, 3], [64.8, 64.7, 3], [101.0, 43.1, 2], [304.5, 436.0, 4]], "BEB_cross_section_Å²": {"10 eV": 0.263, "12 eV": 0.888, "15 eV": 2.33, "20 eV": 5.19, "30 eV": 8.9, "50 eV": 11.8, "70 eV": 12.4, "100 eV": 12.1, "200 eV": 9.69, "500 eV": 5.77, "1000 eV": 3.52}, "its_peak": {"eV": 74, "Å²": 12.4}, "BEB_rate_coefficient_for_Maxwellian_electrons_m³_per_s": {"kT = 2 eV": {"value": 4.8e-16, "with_the_methods'_highest_and_lowest_ionisation_energies": [4.8e-16, 4.9e-16]}, "kT = 3 eV": {"value": 3.3e-15, "with_the_methods'_highest_and_lowest_ionisation_energies": [3.3e-15, 3.4e-15]}, "kT = 5 eV": {"value": 1.9e-14, "with_the_methods'_highest_and_lowest_ionisation_energies": [1.9e-14, 2e-14]}, "kT = 10 eV": {"value": 9.2e-14, "with_the_methods'_highest_and_lowest_ionisation_energies": [9.2e-14, 9.3e-14]}}, "on_G₀W₀'s_levels": {"G₀W₀_levels_[binding_eV,kinetic_eV,electrons,make-up]": [[8.2, 70.8, 2, "91% Rh 4d"], [8.4, 43.9, 1, "39% Rh 4d, 35% C 2p"], [8.4, 71.3, 1, "91% Rh 4d"], [8.7, 70.0, 2, "88% Rh 4d"], [8.8, 71.1, 1, "90% Rh 4d"], [10.2, 35.8, 1, "69% C 2p"], [10.7, 52.2, 2, "52% Rh 4d, 40% C 2p"], [10.9, 51.6, 1, "52% Rh 4d, 42% C 2p"], [13.5, 27.8, 4, "57% C 2p, 37% H 1s"], [14.0, 27.4, 4, "55% C 2p, 33% H 1s"], [21.5, 34.8, 4, "52% C 2s, 40% H 1s"], [55.3, 65.2, 4, "99% Rh 4p", "DFT's"], [56.0, 65.1, 2, "100% Rh 4p", "DFT's"], [88.9, 43.8, 2, "98% Rh 4s", "DFT's"], [278.9, 435.6, 4, "99% C 1s", "DFT's"]], "BEB_cross_section_Å²": {"10 eV": 0.648, "12 eV": 1.75, "15 eV": 3.71, "20 eV": 6.99, "30 eV": 11.2, "50 eV": 14.2, "70 eV": 14.7, "100 eV": 14.2, "200 eV": 11.3, "500 eV": 6.64, "1000 eV": 4.03}, "its_peak": {"eV": 70, "Å²": 14.7}, "BEB_rate_coefficient_for_Maxwellian_electrons_m³_per_s": {"kT = 2 eV": 8.7e-16, "kT = 3 eV": 5.4e-15, "kT = 5 eV": 2.8e-14, "kT = 10 eV": 1.2e-13}, "agreement": "Its first level, at 8.14 eV, is within 1% of ωB97M-V's vertical ionisation energy without its spin–orbit shift. Its peak is 19% above that on Hartree–Fock's levels, and its rate at kT = 3 eV is 60% above theirs."}, "in_ωB97M-V": {"dipole_moment_D": 1.59, "mean_polarisability_Å³": 10.1}, "atoms_in_ωB97X-D3(BJ)_Å": "Rh 0.000 0.000 0.000; C -1.861 0.669 0.185; H -1.964 1.688 -0.202; H -2.094 0.674 1.261; H -2.576 0.019 -0.327; C 0.150 0.085 -1.979; H -0.580 -0.567 -2.467; H 0.022 1.106 -2.349; H 1.163 -0.262 -2.238", "run_times": ["ωB97X-D3(BJ) relaxations of a neutral species, with its vibrations, and its single points in four functionals and with spin–orbit coupling, and its ions at that structure, its Hartree–Fock orbitals and its dipole in small fields, in PySCF (9 atoms): 860 s on 4 vCPUs (AMD EPYC).", "ωB97X-D3(BJ) single points of a neutral and its cation, with the neutral's Hartree–Fock orbitals and G0W0 levels, in PySCF (9 atoms): 27 s on 4 vCPUs (AMD EPYC)."]}